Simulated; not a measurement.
{"formula": "CsAg2I3", "space_group": "Pnma", "property": "relaxed structure and formation energy", "method": {"name": "r²SCAN+rVV10", "program": "our DFT code"}, "notes": ["The values with spin–orbit coupling rest on a further run, with no atom moved. All the others leave it out. In our tests on six compounds, our DFT code and VASP differed by 0.01 eV per atom on average in the coupling's effect on the formation energy.", "The hull is built from a list of measured and predicted phases of these elements, in the same method. Most of those were relaxed by a learned potential and then loosely by DFT, which in a few left the potential's cell as it was.", "In our tests the cohesive energies of 22 transition metals missed by 0.4 eV per atom on average, and a compound carries its elements' errors in proportion.", "A label such as I1 counts that element's sites, in the structure's order.", "The formation energy is relative to bcc Cs, fcc Ag and solid I₂.", "r²SCAN+rVV10 puts Cu's and Ag's filled d levels too high, so such a compound's gap is typically 1 to 2 eV too narrow, and can close.", "With spin–orbit coupling a gap in r²SCAN+rVV10 is usually too narrow, so it needn't be nearer the real one than the gap without."], "caution": "Some of these results are doubtful; see the notes after them.", "values": {"formation_energy_eV_per_atom": -0.791, "energy_above_hull_meV_per_atom": 0, "cohesive_energy_eV_per_atom": 2.7, "band_gap_eV": 2.75, "gap_is_direct": true, "least_direct_gap_eV": 2.75, "density_g_per_cm3": 5.24, "volume_Å3_per_atom": 38.51, "magnetic_order": "none", "formation_energy_with_spin_orbit_eV_per_atom": -0.779, "band_gap_with_spin_orbit_eV": 2.5, "least_direct_gap_with_spin_orbit_eV": 2.5, "dimensions_of_bonding": 3, "is_polar": false, "nearest_neighbours_Å": {"Ag–I": 2.81, "Cs–I": 3.81}, "neighbours": {"Cs": "9 I at 3.81 to 4.57 Å and 2 Ag at 4.42 Å", "Ag": "4 I at 2.81 to 2.97 Å and 2 Ag at 2.93 and 2.96 Å [AgI₄ tetrahedron, angles 96 to 119°]", "I1": "4 Ag (2 at 2.90 and 2 at 2.97 Å) and 2 Cs at 3.98 Å", "I2": "2 Ag at 2.83 Å (63° apart) and 3 Cs (2 at 3.81 and 1 at 3.90 Å)", "I3": "2 Ag at 2.81 Å (63° apart) and 4 Cs (2 at 3.92, 1 at 4.11 and 1 at 4.57 Å)"}, "lowest_mixture_of_other_formulas": [{"formula": "AgI", "space_group": "P6_3mc", "share_of_atoms": 0.5, "formation_energy_eV_per_atom": -0.269, "structure_is_from": "the Materials Project"}, {"formula": "Cs2AgI3", "space_group": "Pnma", "share_of_atoms": 0.5, "formation_energy_eV_per_atom": -1.296, "structure_is_from": "the Materials Project"}], "energy_above_that_mixture_meV_per_atom": -9}, "measured": ["Measured at an unlisted temperature: a = 13.740 Å, b = 6.230 Å and c = 11.080 Å (Brink et al., Acta Crystallographica, 1954; COD 2310071). The relaxed volume is 2.5% smaller. In the measured cell, the relaxed fractional coordinates put the farthest atom 0.59 Å from its measured place. One Ag atom's 2 nearest Ag in the measured crystal lie at a mean of 3.12 Å, and in the relaxed one the same atoms lie at a mean of 2.95 Å. Either the calculation or the measurement may be at fault, since published coordinates are often much less sure than the cell.", "Measured: volume 39.52 Å³/atom (diffraction)."], "structure": {"cell": {"a": 13.632, "b": 5.891, "c": 11.509}, "sites": [["Cs", "4c", 0.1859, 0.25, 0.0364], ["Ag", "8d", 0.0072, 0.0012, 0.3302], ["I", "4c", 0.1185, 0.25, 0.5123], ["I", "4c", 0.3314, 0.25, 0.745], ["I", "4c", 0.4038, 0.25, 0.3379]], "relaxed_in": "r²SCAN+rVV10", "before_relaxation": {"source": "a measured one from the Crystallography Open Database", "space_group": "Pnma", "cell": {"a": 13.74, "b": 6.23, "c": 11.08}, "sites": [["Cs", "4c", 0.185, 0.25, 0.005], ["Ag", "8d", 0.001, 0, 0.342], ["I", "4c", 0.122, 0.25, 0.505], ["I", "4c", 0.366, 0.25, 0.714], ["I", "4c", 0.372, 0.25, 0.302]]}}, "notes_on_the_results": {"notes": ["DFT reaches this structure both by itself and after a learned potential has taken the relaxation's first steps. No distortion of lower symmetry was looked for, except any that an order of spins or orbitals brings, so the crystal may be unstable against one.", "The crystal's relaxation moved far from the starting structure.", "Through its 4 I, Ag shares edges with 3 Ag, and corners with 2 Ag (Ag–I–Ag 113°). That count leaves out Cs.", "Another structure of this formula, one built by analogy in space group Cmcm, lies 3 meV per atom above the crystal, which counts as a tie, and has nearly the same volume.", "No moments survive from a start with parallel spins.", "The band gap is direct, at Γ.", "Its band edges weren't searched for again with spin–orbit coupling, so its gap with that may be too wide."], "on_the_method": {"known_error": "On compounds with a large volume per atom in our tests, it missed measured formation enthalpies by 0.06 eV per atom and volumes by 1.7% on average. Its competing phases and elements may have used any of our builds. Put on one zero, their energies agreed within 0.13 meV per atom in nine of ten, but about one magnetic run in fifty ended in another state."}}, "run_times": {"relaxation_and_ground_state": ["The learned potential PET-MAD, first guess at the structure, which DFT may not use (24 atoms): 16 s on 4 vCPUs (AMD EPYC).", "Our DFT code, r²SCAN+rVV10 single point, 2 runs (24 atoms, 12 k-points, spin-polarised): 15 to 16 s each on 16 vCPUs (AMD EPYC).", "Our DFT code, r²SCAN+rVV10 single point (24 atoms, 8 k-points): 27 s on 4 vCPUs (AMD EPYC).", "Our DFT code, r²SCAN+rVV10 relaxation, 3 runs (24 atoms): from 23 s (8 k-points, 8 steps) to 38 s (12 k-points, 9 steps) on 16 vCPUs (AMD EPYC), summing to 84 s.", "Our DFT code, r²SCAN+rVV10 single point with band energies, 2 runs (24 atoms, 12 k-points): 13 s (bands at 8 k-points) and 30 s (bands at 39 k-points) on 16 vCPUs (AMD EPYC).", "Our DFT code, r²SCAN+rVV10+SOC single point with band energies (24 atoms, 8 k-points, bands at 12 k-points): 50 s on 16 vCPUs (AMD EPYC).", "Together these used 58 vCPU-minutes."]}}